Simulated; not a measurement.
{"formula": "SiC", "crystal": "4H-SiC", "space_group": "P6_3mc", "property": "how much a point defect lowers the lattice thermal conductivity", "of": {"defect": "B on C's site", "site": "2a (0, 0, 0.1874)", "charge": 0, "unpaired_electrons": 1, "guest's_distance_from_that_site_in_r²SCAN_Å": 0.05, "masses_amu": {"B": 10.8, "C": 12.0}, "1e20_per_cm3_as_percent_of_the_atoms": 0.1}, "series": ["Defects on C's site in 4H-SiC, at a charge of 0, as scatterers of heat", "B on C's site in 4H-SiC, at each charge, as a scatterer of heat", "B on C's site in different crystals, at a charge of 0, as a scatterer of heat"], "method": {"programs": "VASP 6.6.1 for the forces, phono3py 4.13 for three-phonon scattering and the Boltzmann equation, FourPhonon 1.3 for four-phonon scattering, and our own scripts for the sum over the three lowest branches, isotope scattering (by Tamura's formula), relaxations, force constants and T-matrix", "steps": ["The defect's spin and starting structure were taken from a separate search of ours in VASP, among several structures. By that search's energies in r²SCAN, set against HSE06's band edges, this is its stable charge for Fermi levels from 0 to 0.85 eV above the valence-band top, in a gap of 3.14 eV.", "It was relaxed in r²SCAN in supercells of 72 and 256 sites, and from r²SCAN's structure in HSE06 and in PBEsol in 72, each at that method's own lattice constants, with its spin held. Since one k-point can distort a defect in the small supercell, r²SCAN relaxed it there with 3 symmetric ones, and the force that one alone then leaves was taken out of the other two methods' relaxations. Its distances and stretching constants are given for the large supercell in r²SCAN, and for the small one in the other two. ", "In each of those, force constants were calculated for the guest and its first neighbours, and for any far-moved or spin-bearing atoms and their neighbours, by moves of ±0.02 Å, with symmetry used for equivalent atoms. In r²SCAN's small supercell that was done for the nearest 18 atoms, out to about the second neighbours, and every method takes the outer ones' part from there. HSE06 and PBEsol take the change from the small supercell to the large one from r²SCAN. Further out, to about 8 Å, the change in the force constants comes from the defect's strain and the pure crystal's third-order constants.", "Each phonon's rate of scattering is the T-matrix's, which holds to all orders for one defect in an endless crystal (after Mingo and others, 2010). It's averaged over the defect's orientations, multiplied by the concentration, and added to the phonon's other rates. A rate that is given for a frequency is a weighted mean over the phonons within about 12% of it, each scaled to it as the fourth power (or within about 20% and as the square, for the pure crystal's). So near a sharp resonance it can be far from the rate at that very frequency. Mass and bonds interfere, so their separate parts don't add up to the whole. A resonance here is a frequency at which one scattering channel's phase shift rises through an odd multiple of π/2, where that channel scatters as strongly as it can. It may be sharp or very broad, and is counted only if the shift goes on by at least 0.1π before it falls back. The shifts are found with the crystal's spectrum smoothed over about 0.2% of its highest frequency, so a resonance that needs a sharper feature of that spectrum, such as a flat band's edge, isn't counted. In 200 tests on coarser grids of frequencies and wavevectors, 96% gave the same result within 3%. In the others the lowest resonance moved by up to 60%, or was found on only one grid.", "The pure crystal was relaxed in each method, at 0 K and with no thermal expansion. HSE06's was relaxed in r²SCAN with the hybrid's change in the forces and stress added, as found in a supercell of 72 atoms.", "Its harmonic force constants come from moving each atom by ±0.02 Å, in r²SCAN in a supercell of 256 atoms. HSE06's and PBEsol's are those, plus the method's own difference from r²SCAN in 72 atoms. Each supercell has one k-point, away from Γ, and a cutoff of 420 eV. The dipoles' long-range part has VASP's Born charges in PBEsol, and the electronic permittivity in r²SCAN from our DFT code. It's multiplied by 1.02 in HSE06 and 0.92 in PBEsol, as fitted to their distant force constants.", "Its third- and fourth-order constants were fitted to the forces in small, randomly shaken supercells, in r²SCAN and in PBEsol. HSE06 has no fit of its own. It takes r²SCAN's, with the third order multiplied by 1.03, the ratio of the two methods' cubic forces in one shaken supercell.", "The conductivity is the lattice's alone, with three-phonon, four-phonon and natural isotope scattering, and is a mean over directions unless one is named. Relaxation times were summed over a mesh of 3,703 wavevectors, except in the three lowest branches, which our own script summed over 6,000 distinct ones that crowd towards Γ. There the three- and four-phonon rates are interpolated, with the three-phonon ones near Γ calculated on meshes two and four times as fine. For longer waves than were calculated, both are taken to fall as the square of the frequency. What the full solution of the Boltzmann equation adds to the relaxation times' result was taken from a mesh of 1,125 wavevectors, and the tunnelling between branches was added."], "known_error": "This method missed our pass mark against measurements at 300 K. For 11 impurities that give few free carriers, r²SCAN's added thermal resistivity is typically off by a factor of 1.6, either way, where the mark was 1.5. The worst three are off by 2.5 to 3, and the conductivity itself typically by 22%. Of 21 pairs of their samples that differ clearly, 15 are in the right order. A twelfth impurity gave no result. The change in the force constants is cut off beyond the nearest atoms, in every method alike. Against r²SCAN's own forces for a frozen sound wave, on ten dopants, that put the bonds' part of the scattering off by about 10% in the middle of the acoustic band, and by a typical factor of 1.5 (2.7 at worst) at the lowest frequencies tested, either way. Against published calculations of 12 defects, r²SCAN's added resistivity is within 40% for nine. For three shallow dopants it's about two to four times smaller than theirs, which we haven't explained."}, "results": {"r²SCAN": {"mean_conductivity_at_300_K_W_per_m_K": {"pure": 412, "1e17 per cm³": 411, "1e18 per cm³": 404, "1e19 per cm³": 353, "1e20 per cm³": 200, "1e21 per cm³": 70.8}, "defects_per_cm3_that_lower_it_by": {"a tenth": 6.3e+18, "half": 9.2e+19}, "with_1e20_defects_per_cm3": {"fall_at_300_K_percent": 51, "added_thermal_resistivity_at_300_K_m_K_per_kW": 2.6, "conductivity_at_300_K_with_part_of_the_scattering_W_per_m_K": {"the change of mass alone": 412, "the change of the bonds alone": 199}, "other_conductivities_W_per_m_K": {"across c, at 300 K": {"pure": 438, "with_defects": 198}, "along c, at 300 K": {"pure": 360, "with_defects": 204}, "at 200 K": {"pure": 898, "with_defects": 327}, "at 400 K": {"pure": 260, "with_defects": 148}, "at 600 K": {"pure": 150, "with_defects": 100}, "with boundaries that limit free paths to 20 nm, at 300 K": {"pure": 32.1, "with_defects": 25.9}, "with boundaries that limit free paths to 100 nm, at 300 K": {"pure": 93.8, "with_defects": 57.1}, "with boundaries that limit free paths to 1000 nm, at 300 K": {"pure": 233, "with_defects": 106}}, "below_which_half_of_the_heat_is_carried_by_relaxation_times_at_300_K": {"frequency_THz": {"pure": 5.1}, "free_path_nm": {"pure": 700}}, "mean_scattering_rates_of_phonons_at_300_K_per_ns": {"2 THz": {"by_their_mass_alone": 0.00013, "in_the_pure_crystal": 1.9}, "3 THz": {"by_their_mass_alone": 0.00065, "in_the_pure_crystal": 6.6}, "4 THz": {"by_their_mass_alone": 0.0021, "in_the_pure_crystal": 6.6}, "6 THz": {"by_their_mass_alone": 0.012, "in_the_pure_crystal": 22}, "8 THz": {"by_the_defects": 100, "by_their_mass_alone": 0.047, "by_their_bonds_alone": 110, "in_the_pure_crystal": 30}, "12 THz": {"by_the_defects": 71, "by_their_mass_alone": 0.08, "by_their_bonds_alone": 72, "in_the_pure_crystal": 100}}}, "lowest_resonance": "none up to 13 THz, below which over 90% of the pure crystal's heat is carried", "the_guest's_neighbours": [{"to": "1 Si", "distance_Å": 1.92, "stretching_constant_eV_per_Å2": 13.8}, {"to": "1 Si", "distance_Å": 1.93, "stretching_constant_eV_per_Å2": 11.6}, {"to": "1 Si", "distance_Å": 1.94, "stretching_constant_eV_per_Å2": 9.3}, {"to": "1 Si", "distance_Å": 1.99, "stretching_constant_eV_per_Å2": 6.4}], "C's_neighbours_in_the_pure_crystal": [{"to": "4 Si", "distance_Å": 1.89, "stretching_constant_eV_per_Å2": 10.1}], "principal_stiffnesses_against_moving_that_atom_alone_eV_per_Å2": {"B": [16.3, 21.3, 25.6], "C in the pure crystal": [25.3, 25.3, 25.5]}}, "HSE06": {"mean_conductivity_at_300_K_W_per_m_K": {"pure": 454, "1e17 per cm³": 451, "1e18 per cm³": 433, "1e19 per cm³": 338, "1e20 per cm³": 167, "1e21 per cm³": 53.5}, "defects_per_cm3_that_lower_it_by": {"a tenth": 2.5e+18, "half": 4.5e+19}, "with_1e20_defects_per_cm3": {"fall_at_300_K_percent": 63, "added_thermal_resistivity_at_300_K_m_K_per_kW": 3.8, "conductivity_at_300_K_with_part_of_the_scattering_W_per_m_K": {"the change of mass alone": 453, "the change of the bonds alone": 166}, "other_conductivities_W_per_m_K": {"across c, at 300 K": {"pure": 482, "with_defects": 161}, "along c, at 300 K": {"pure": 396, "with_defects": 178}, "at 200 K": {"pure": 973, "with_defects": 252}, "at 400 K": {"pure": 287, "with_defects": 129}, "at 600 K": {"pure": 165, "with_defects": 91.3}, "with boundaries that limit free paths to 20 nm, at 300 K": {"pure": 33.0, "with_defects": 25.7}, "with boundaries that limit free paths to 100 nm, at 300 K": {"pure": 98.2, "with_defects": 53.9}, "with boundaries that limit free paths to 1000 nm, at 300 K": {"pure": 251, "with_defects": 90.1}}, "below_which_half_of_the_heat_is_carried_by_relaxation_times_at_300_K": {"frequency_THz": {"pure": 5.1}, "free_path_nm": {"pure": 820}}, "mean_scattering_rates_of_phonons_at_300_K_per_ns": {"2 THz": {"by_their_mass_alone": 0.00013, "in_the_pure_crystal": 1.8}, "3 THz": {"by_their_mass_alone": 0.00065, "in_the_pure_crystal": 6.0}, "4 THz": {"by_their_mass_alone": 0.0021, "in_the_pure_crystal": 5.9}, "6 THz": {"by_the_defects": 170, "by_their_mass_alone": 0.012, "by_their_bonds_alone": 170, "in_the_pure_crystal": 20}, "8 THz": {"by_the_defects": 110, "by_their_mass_alone": 0.048, "by_their_bonds_alone": 110, "in_the_pure_crystal": 30}, "12 THz": {"by_the_defects": 79, "by_their_mass_alone": 0.083, "by_their_bonds_alone": 80, "in_the_pure_crystal": 91}}}, "lowest_resonance": "none up to 13 THz, below which over 90% of the pure crystal's heat is carried", "the_guest's_neighbours": [{"to": "1 Si", "distance_Å": 1.92, "stretching_constant_eV_per_Å2": 14.2}, {"to": "2 Si", "distance_Å": 1.94, "stretching_constant_eV_per_Å2": 9.1}, {"to": "1 Si", "distance_Å": 1.96, "stretching_constant_eV_per_Å2": 8.1}], "C's_neighbours_in_the_pure_crystal": [{"to": "4 Si", "distance_Å": 1.88, "stretching_constant_eV_per_Å2": 10.6}], "principal_stiffnesses_against_moving_that_atom_alone_eV_per_Å2": {"B": [16.0, 21.2, 25.9], "C in the pure crystal": [26.1, 26.1, 26.2]}}, "PBEsol": {"mean_conductivity_at_300_K_W_per_m_K": {"pure": 415, "1e17 per cm³": 414, "1e18 per cm³": 409, "1e19 per cm³": 370, "1e20 per cm³": 224, "1e21 per cm³": 81.6}, "defects_per_cm3_that_lower_it_by": {"a tenth": 9.2e+18, "half": 1.2e+20}, "with_1e20_defects_per_cm3": {"fall_at_300_K_percent": 46, "added_thermal_resistivity_at_300_K_m_K_per_kW": 2.0, "conductivity_at_300_K_with_part_of_the_scattering_W_per_m_K": {"the change of mass alone": 414, "the change of the bonds alone": 223}, "other_conductivities_W_per_m_K": {"across c, at 300 K": {"pure": 440, "with_defects": 224}, "along c, at 300 K": {"pure": 363, "with_defects": 224}, "at 200 K": {"pure": 888, "with_defects": 366}, "at 400 K": {"pure": 262, "with_defects": 164}, "at 600 K": {"pure": 151, "with_defects": 109}, "with boundaries that limit free paths to 20 nm, at 300 K": {"pure": 31.6, "with_defects": 26.3}, "with boundaries that limit free paths to 100 nm, at 300 K": {"pure": 92.0, "with_defects": 60.7}, "with boundaries that limit free paths to 1000 nm, at 300 K": {"pure": 230, "with_defects": 120}}, "below_which_half_of_the_heat_is_carried_by_relaxation_times_at_300_K": {"frequency_THz": {"pure": 4.9}, "free_path_nm": {"pure": 850}}, "mean_scattering_rates_of_phonons_at_300_K_per_ns": {"2 THz": {"by_the_defects": 0.45, "by_their_mass_alone": 0.00015, "by_their_bonds_alone": 0.45, "in_the_pure_crystal": 2.2}, "3 THz": {"by_the_defects": 2.3, "by_their_mass_alone": 0.00075, "by_their_bonds_alone": 2.3, "in_the_pure_crystal": 6.0}, "4 THz": {"by_their_mass_alone": 0.0024, "in_the_pure_crystal": 5.8}, "6 THz": {"by_their_mass_alone": 0.014, "in_the_pure_crystal": 23}, "8 THz": {"by_the_defects": 76, "by_their_mass_alone": 0.061, "by_their_bonds_alone": 79, "in_the_pure_crystal": 35}, "12 THz": {"by_the_defects": 64, "by_their_mass_alone": 0.073, "by_their_bonds_alone": 65, "in_the_pure_crystal": 100}}}, "lowest_resonance": "none up to 12 THz, below which over 90% of the pure crystal's heat is carried", "the_guest's_neighbours": [{"to": "1 Si", "distance_Å": 1.92, "stretching_constant_eV_per_Å2": 13.7}, {"to": "3 Si", "distance_Å": 1.94, "stretching_constant_eV_per_Å2": 9.9}], "C's_neighbours_in_the_pure_crystal": [{"to": "4 Si", "distance_Å": 1.89, "stretching_constant_eV_per_Å2": 10.2}], "principal_stiffnesses_against_moving_that_atom_alone_eV_per_Å2": {"B": [17.7, 22.4, 24.6], "C in the pure crystal": [24.3, 24.3, 24.3]}}}, "structure": {"host": {"cell_in_Å": {"r²SCAN": {"a": 3.076, "c": 10.071}, "HSE06": {"a": 3.069, "c": 10.048}, "PBEsol": {"a": 3.079, "c": 10.08}}, "sites_in_r²SCAN": [["Si", "2a", 0.0, 0.0, 0.0], ["Si", "2b", 0.3333, 0.6667, 0.25], ["C", "2a", 0.0, 0.0, 0.1874], ["C", "2b", 0.3333, 0.6667, 0.4381]], "starting_structure": "a calculated one from the Alexandria database"}, "the_guest's_place_in_r²SCAN_as_fractions_of_the_cell": [0.014, 0.01, 0.185], "nearby_atoms_in_r²SCAN_in_Å_from_the_guest_with_x_along_a_and_y_in_the_plane_of_a_and_b": [["B", 0.0, 0.0, 0.0], ["Si", -0.03, -0.03, -1.92], ["Si", -0.06, 1.8, 0.68], ["Si", 1.53, -0.97, 0.68], ["Si", -1.6, -0.95, 0.7], ["C", 3.06, -0.03, 0.02], ["C", 1.51, 2.66, 0.02], ["C", 1.52, 0.87, -2.52], ["C", -3.1, -0.02, 0.02], ["C", -1.58, 0.87, -2.52], ["C", -1.59, 2.67, 0.02], ["C", -0.03, -1.82, -2.52], ["C", 1.53, -2.73, 0.02], ["C", -1.56, -2.7, 0.02], ["C", -0.03, 1.77, 2.58], ["C", 1.53, -0.93, 2.57], ["C", -1.58, -0.92, 2.57], ["Si", -0.02, -0.02, 3.17]]}, "notes": {"on all the methods": ["These values are for this defect alone, spread at random, with no clusters or precipitates. The higher concentrations may be far more than the crystal can dissolve.", "Scattering by the defect's spin, or by its hopping between equivalent distortions, is left out.", "Spin–orbit coupling is left out.", "In r²SCAN, the added resistivity at 1e20 per cm³ changes by 2.6% without the finest mesh of wavevectors, by relaxation times, and by 3.7% if the second neighbours' own force constants come from the strain alone.", "The pure crystal's own force constants and scattering rates were calculated once beforehand, in 392 core-hours, which the runs below leave out."], "on HSE06": ["Force constants that should be equal differ from their mean by up to 1.14 eV/Å², or 4.3% of a host atom's stiffness, so they are rough.", "Left free, it lost some of the symmetry of r²SCAN's structure in the small supercell, but gained under 1 meV by that. The single k-point lacks that symmetry too and is the likely cause, so it was relaxed again with the symmetry held, and that is the structure used."], "on PBEsol": ["Its highest filled level lies only 0.21 eV below the lowest empty one of that spin. The force constants are sensitive to that gap, and phonons may also scatter by exciting the electrons, which is left out."]}, "run_times": ["r²SCAN relaxation in VASP, 3 runs (72 to 256 atoms): 776 to 2,237 s each on 32 vCPUs (AMD EPYC).", "r²SCAN relaxation in VASP (72 atoms): 101 s on 16 vCPUs (Intel Xeon).", "r²SCAN force constants in VASP, 5 runs (72 atoms): 435 to 2,040 s each on 16 vCPUs (AMD EPYC).", "the change in the force constants, and the supercell's stability, 7 runs: 1 to 3 s each on 4 vCPUs (AMD EPYC, Intel Xeon).", "r²SCAN force constants in VASP, 5 runs (256 atoms): 3,075 to 4,735 s each on 32 vCPUs (AMD EPYC, Intel Xeon).", "the T-matrix, and the Boltzmann equation in phono3py, 3 runs: 274 to 280 s each on 16 vCPUs (AMD EPYC).", "the scattering's phase shifts, for any resonances, 3 runs: 76 to 87 s each on 16 vCPUs (AMD EPYC).", "HSE06 relaxation in VASP, 2 runs (72 atoms): 506 to 793 s each on 16 vCPUs (AMD EPYC, Intel Xeon).", "HSE06 single point, with the orbitals' phases, in VASP (72 atoms): 324 s on 16 vCPUs (AMD EPYC).", "HSE06 force constants in VASP, 3 runs (72 atoms): 1,190 to 3,751 s each on 16 vCPUs (AMD EPYC, Intel Xeon).", "PBEsol relaxation in VASP (72 atoms): 200 s on 16 vCPUs (Intel Xeon).", "PBEsol force constants in VASP, 2 runs (72 atoms): 295 to 904 s each on 16 vCPUs (AMD EPYC, Intel Xeon)."]}